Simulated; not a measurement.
{"formula": "NaAuF4", "space_group": "I4/mcm", "property": "Bader charges", "method": {"name": "r²SCAN, with Bader's analysis of the density", "program": "our DFT code", "known_error": "In our tests on over 100 crystals, our DFT code's and VASP's mean charges of an element differed by 0.01 e in the median, and by about 0.3 e at most, in perchlorates, where our DFT code's match a calculation with all the electrons."}, "notes": ["A Bader charge is not an oxidation state: in a salt it's usually smaller, and in an alloy it also counts how the atoms share the space.", "Our own script averages the atoms' charges, and gives any maximum of the density on a bond between two like atoms of a non-metal or metalloid to those atoms.", "The values leave out spin–orbit coupling.", "The remaining notes are on the crystal's structure and ground state.", "In our tests on compounds of Rh, Ir, Pd, Pt or Au with oxygen or a halogen, the gap in r²SCAN was typically 30 to 50% narrower than HSE06's, which may itself be too wide."], "caution": "The crystal's structure or ground state is in some doubt; see the notes after the results.", "values": {"mean_charges_e": {"Na": 0.92, "Au": 1.56, "F": -0.62}, "mean_basin_volumes_Å3": {"Na": 8.3, "Au": 16.8, "F": 14.1}}, "structure": {"cell": {"a": 5.614, "c": 10.438}, "sites": [["Na", "4a", 0, 0, 0.25], ["Au", "4d", 0, 0.5, 0], ["F", "16l", 0.1736, 0.6736, 0.1305]], "relaxed_in": "r²SCAN", "starting_structure": "a measured one from the Crystallography Open Database"}, "ground_state": {"method": "r²SCAN", "program": "our DFT code", "energy_above_hull_meV_per_atom": 0, "magnetic_order": "none"}, "notes_on_the_results": {"notes": ["The remaining notes are on the crystal's structure and ground state.", "Learned potentials relaxed some other structures of this formula and put them higher, and DFT didn't calculate them, so one may still be lower."]}, "run_times": {"this_property": ["Our DFT code, r²SCAN single point with Bader charges (12 atoms, 245 k-points): 9 s on 4 vCPUs (AMD EPYC)."]}}